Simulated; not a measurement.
{"formula": "RbCaPu2Cl8", "space_group": "P2/m", "property": "relaxed structure and formation energy", "method": {"name": "r²SCAN+rVV10", "program": "dft", "known_error": "On compounds of Pa to Cm in our tests, with or without rVV10, it missed over 50 measured formation enthalpies by 0.07 to 0.08 eV per atom and 147 volumes by 2.2% on average."}, "notes": ["A learned potential took the relaxation's first steps, and DFT finished it. No distortion of lower symmetry was looked for, except any that an order of spins or orbitals brings, so the crystal may be unstable against one.", "The values with spin–orbit coupling rest on a further run, with no atom moved and the spins started along c. All the others leave it out. With Pa to Cm we haven't tested the coupling's effect on the formation energy against measurement, and it can differ much between functionals and between programs.", "The hull is built from a list of measured and predicted phases of these elements, in the same method. Most of those were relaxed by a learned potential and then loosely by DFT, which in a few left the potential's cell as it was.", "In our tests the cohesive energies of Th to Cm missed by up to 1 eV per atom.", "The density takes Pu's mass number as 244.", "The states at the Fermi level are averaged over about 0.1 eV.", "A label such as Cl1 counts that element's sites, in the structure's order.", "The formation energy is relative to bcc Rb, fcc Ca, distorted δ-Pu (not its usual form, antiferromagnetic in r²SCAN+rVV10, unlike the real metal) and Cl₂ molecules.", "Our list of phases has no other structure of this formula, so none was compared.", "A partly filled 5f shell has several states in r²SCAN, and a calculation can end in one that is up to 0.1 eV per atom above the lowest, with another gap and another ranking of the magnetic orders. In our tests, r²SCAN's volumes for metals with moments on plutonium ran from 6% too small to 10% too large. In our tests, r²SCAN put plutonium's dihalides, Pu₂Cl₅ and Pu₂Br₅ 50 to 150 meV per atom below mixtures of the metal and the trihalide. That is doubtful, since a study of the phase diagram of Pu and PuCl₃ found no lower chloride (Los Alamos report LADC-5728).", "The moments on plutonium are the spins alone, without the orbital moment, which opposes the spin and is usually as large or larger. The real moments on plutonium, and their order, may be quite different, and in many such metals they vanish. With five 5f electrons plutonium's real moment is about 1 μB at most, and with six it is zero, so a larger spin here doesn't mean a larger real moment.", "Plutonium has no stable isotope, so this crystal is radioactive.", "Without a U, r²SCAN+rVV10 can turn an insulating oxide or halide with moments into a metal.", "r²SCAN+rVV10 can give a metal moments that are too large, or that the real one lacks, and can choose the wrong order."], "caution": "Some of these results are doubtful; see the notes after them.", "values": {"formation_energy_eV_per_atom": -2.475, "energy_above_hull_meV_per_atom": 88, "cohesive_energy_eV_per_atom": 4.22, "band_gap_eV": 0.0, "states_at_fermi_level_per_eV_per_atom": 0.44, "unenhanced_sommerfeld_coefficient_mJ_per_K2_per_mol_of_atoms": 1.04, "density_g_per_cm3": 4.02, "volume_Å3_per_atom": 30.92, "magnetic_order": "ferromagnetic", "kind_of_order_is_decided_in_this_method": false, "net_moment_μB_per_formula_unit": 11.0, "formation_energy_with_spin_orbit_eV_per_atom": -2.434, "band_gap_with_spin_orbit_eV": 0.0, "states_at_fermi_level_with_spin_orbit_per_eV_per_atom": 0.71, "dimensions_of_bonding": 3, "is_polar": false, "nearest_neighbours_Å": {"Ca–Cl": 2.7, "Pu–Cl": 2.76, "Rb–Cl": 3.13}, "neighbours": {"Rb": "6 Cl (2 at 3.13 and 4 at 3.14 Å) [RbCl₆ octahedron, angles 75 to 105°]", "Ca": "6 Cl (4 at 2.70 and 2 at 2.84 Å) [CaCl₆ octahedron, angles 84 to 96°]", "Pu": "6 Cl (2 at 2.76, 2 at 2.81 and 2 at 2.87 Å) [PuCl₆ octahedron, angles 74 to 102°]", "Cl1": "2 Pu at 2.81 Å (106° apart) and 1 Rb at 3.13 Å", "Cl2": "1 Ca at 2.84 Å and 2 Pu at 2.87 Å", "Cl3": "1 Ca at 2.70 Å, 1 Pu at 2.76 Å and 1 Rb at 3.14 Å"}, "lowest_mixture_of_other_formulas": [{"formula": "Pu2Cl5", "space_group": "C2/c", "share_of_atoms": 0.583, "formation_energy_eV_per_atom": -2.505, "structure_is_from": "OQMD"}, {"formula": "RbCaCl3", "space_group": "Pnma", "share_of_atoms": 0.417, "formation_energy_eV_per_atom": -2.646, "structure_is_from": "Alexandria"}], "energy_above_that_mixture_meV_per_atom": 88}, "structure": {"cell": {"a": 6.551, "b": 8.809, "c": 6.432, "beta": 91.26}, "sites": [["Rb", "1a", 0, 0, 0], ["Ca", "1b", 0, 0.5, 0], ["Pu", "2l", 0.5, 0.254, 0.5], ["Cl", "2m", 0.262, 0, 0.5988], ["Cl", "2n", 0.2555, 0.5, 0.649], ["Cl", "4o", 0.2578, 0.2829, 0.145]], "relaxed_in": "r²SCAN+rVV10", "before_relaxation": {"source": "a calculated one from the Alexandria database", "space_group": "P2/m", "cell": {"a": 6.622, "b": 8.808, "c": 6.799, "beta": 91.57}, "sites": [["Rb", "1a", 0, 0, 0], ["Ca", "1b", 0, 0.5, 0], ["Pu", "2l", 0.5, 0.2548, 0.5], ["Cl", "2m", 0.282, 0, 0.6251], ["Cl", "2n", 0.2751, 0.5, 0.6681], ["Cl", "4o", 0.2397, 0.2843, 0.1746]]}}, "notes_on_the_results": {"notes": ["Through its 6 Cl, Ca shares corners with 8 Pu. Through its 6 Cl, Pu shares edges with 2 Pu, and corners with 4 Ca. That count leaves out Rb.", "The magnetic order is undecided, since the lowest states are too close to rank with confidence.", "Any gap is under 0.05 eV. Its Fermi level lies about 0.2 eV above a gap of about 0.4 eV, with 1 electron between them for every 12 atoms. DFT can miss strong correlation in the 5f bands of plutonium, so the real states at the Fermi level may be quite different.", "Spin–orbit coupling's change in the states at the Fermi level is so large that it may come from a sharp peak in the density of states, and is then unreliable."]}, "run_times": {"relaxation_and_ground_state": ["The learned potential PET-OMat, first guess at the structure, which DFT may not use (12 atoms): 8 s on 4 vCPUs (Intel Xeon).", "r²SCAN+rVV10 single point (12 atoms, 24 k-points, spin-polarised): 2.2 min on 4 vCPUs (Intel Xeon).", "r²SCAN+rVV10 single point, 24 runs (spin-polarised): from 18 s (12 atoms, 72 k-points, light settings) to 3.1 min (24 atoms, 120 k-points) on 16 vCPUs, summing to 27 min.", "r²SCAN+rVV10 relaxation (12 atoms, 96 k-points, spin-polarised, 10 steps): 2.4 min on 16 vCPUs (AMD EPYC).", "r²SCAN+rVV10 single point with band energies, 2 runs (12 atoms, 240 k-points, spin-polarised): 66 s (bands at 176 k-points) and 2.4 min (bands at 10 k-points) on 16 vCPUs.", "r²SCAN+rVV10 single point with density of states (12 atoms, 60 k-points, 480-point k-mesh for the density of states, spin-polarised): 97 s on 16 vCPUs (Intel Xeon).", "r²SCAN+rVV10+SOC single point with density of states (12 atoms, 60 k-points, 480-point k-mesh for the density of states): 8.6 min on 16 vCPUs (Intel Xeon).", "Together these used 12 vCPU-hours."]}}